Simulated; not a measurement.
{"formula": "YPt4Ag", "space_group": "F-43m", "property": "electric field gradients and quadrupole couplings", "method": {"name": "r²SCAN", "program": "dft", "known_error": "These runs use's own PAW data, which differ from the ground state's."}, "notes": ["The gradients are for atoms at rest. Vzz is the tensor's principal value of largest size.", "Spin–orbit coupling is left out, which can move the gradients at and beside Pt. In our tests it moved some heavy elements' by next to nothing, and Bi's in Bi₂Se₃ by over half.", "We haven't compared a gradient at Pt with measurement, so the known error doesn't cover it."], "structure": {"cell": {"a": 7.523}, "sites": [["Y", "4a", 0, 0, 0], ["Pt", "16e", 0.6245, 0.6245, 0.6245], ["Ag", "4c", 0.25, 0.25, 0.25]], "relaxed_in": "r²SCAN", "starting_structure": "a calculated one from the Alexandria database"}, "values": {"sites": {"Y": {"Vzz_1e21_V_per_m2": 0.0}, "Pt": {"Vzz_1e21_V_per_m2": -19.2, "asymmetry": 0.0, "Vzz_axis": "along ⟨111⟩"}, "Ag": {"Vzz_1e21_V_per_m2": 0.0}}}, "ground_state": {"method": "r²SCAN", "program": "dft", "energy_above_hull_meV_per_atom": 0, "magnetic_order": "none"}, "notes_on_the_results": {"notes": ["Among the atoms of Pt, Vzz lies along 4 different directions.", "By Löwdin's projections in the DFT code, Pt's d orbitals hold 9.00 electrons, and dxy + dx²−y² − (dxz + dyz)/2 − dz² is +0.20, with z along the axis of Vzz. These counts move charge from anions to cations, so they compare only between sites with like neighbours, and to about 0.03 electron. A positive imbalance makes Vzz more positive, but uneven p orbitals, which aren't counted, often outweigh it.", "The gradient at Pt is what is left of large parts that cancel."]}, "run_times": {"this_property": ["r²SCAN single point with electric field gradients (6 atoms, 16×16×16 k-mesh): 84 s on 4 vCPUs (Intel Xeon).", "r²SCAN single point with electric field gradients on a coarser k-mesh as a check (6 atoms, 12×12×12 k-mesh): 19 s on 4 vCPUs (Intel Xeon).", "r²SCAN single point (6 atoms, 1,024 k-points): 11 s on 4 vCPUs (AMD EPYC).", "Together these used 7.6 vCPU-minutes."]}}